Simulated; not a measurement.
{"formula": "YAl3N4", "space_group": "Cm", "property": "point defect", "of": {"defect": "interstitial Cu"}, "method": {"name": "r²SCAN supercell at one k-point, searched from several starting structures in PBEsol, corrected for its size, and set against HSE06's band edges", "program": "VASP 6.6.1, with our DFT code for the band edges and the permittivity, and pydefect 0.10.1 for the correction", "known_error": "Twenty-nine levels of Ti to Cu, nearly all in tetrahedral semiconductors, were 0.2 eV from measured ones on average, but both in gaps of over 3.5 eV were 0.8 too high; formation energies were 0.5 eV off for Schottky and Frenkel pairs, nearly all in halides, and a like calculation of neutral oxygen vacancies was 0.8 eV off."}, "notes": ["Charges from +3 to −3 were calculated, in a supercell of 72 atoms whose images lie 9.8 Å apart. There, at one mean-value k-point, away from Γ, VASP relaxed 73 defect structures with PBEsol, and then, with r²SCAN, the best at each charge that the defect held. A relaxation stops, often at its first step in the second functional, once it is predicted to gain under 4 meV more in the first or 8 meV in the second, and that gain is counted. One that runs out of steps may have up to 50 meV left. The size correction (after Kumagai and Oba) uses a static permittivity of 9.6 to 11.5 by axis.", "Each charge's spin was chosen at a k-point that splits degenerate levels, and in PBEsol unless another came close there, so a higher one may be the true one. Only its likeliest places were calculated, so a lower one may have been missed. Only the nearest neighbours are listed, so longer bonds may be left out.", "The remaining notes are on the crystal's structure and ground state.", "The gap in r²SCAN is typically 20 to 30% too narrow, by our tests."], "caution": "Some of these results are doubtful; see the notes after them.", "values": {"stable_charges": null, "transition_levels": null, "formation_energy_with_fermi_level_at_valence_band_top_eV": null, "formation_energy_with_fermi_level_in_mid_gap_eV": null}, "structure": {"cell": {"a": 11.845, "b": 3.27, "c": 5.734, "beta": 118.32}, "sites": [["Y", "2a", 0, 0, 0], ["Al", "2a", 0.236, 0, 0.8851], ["Al", "2a", 0.4981, 0, 0.4855], ["Al", "2a", 0.7509, 0, 0.4139], ["N", "2a", 0.0531, 0, 0.6809], ["N", "2a", 0.3038, 0, 0.2897], ["N", "2a", 0.5733, 0, 0.2668], ["N", "2a", 0.7878, 0, 0.784]], "relaxed_in": "r²SCAN", "starting_structure": "an ordered model of a disordered alloy, made by putting other elements into a structure from the Materials Project or the Crystallography Open Database and relaxing it with the learned potential PET-OMat"}, "ground_state": {"method": "r²SCAN", "program": "our DFT code", "energy_above_hull_meV_per_atom": 276, "magnetic_order": "none"}, "notes_on_the_results": {"notes": ["The band edges are HSE06's, by our DFT code, 3.7 eV apart. Aligned by the mean electrostatic potential, HSE06's valence-band top lies 0.68 eV below r²SCAN's, and its conduction-band bottom 0.03 eV above r²SCAN's, whose gap is 3.00 eV with the supercell's settings. Unless it is said below, a deep level stays put while those edges move, so its depth changes by that edge's shift.", "The defect's levels aren't settled, since at a charge of −2 and −3 the whole cell rearranged. Started from the same rearrangement, the perfect supercell gains nothing that matters in PBEsol, so the rearrangement is the defect's own, and reaches too far for this cell.", "The study goes on without counting those runs of the defect, so none of the numbers below is settled. That leaves no calculated state at a charge of −2, though one there may be stable. It may lie far lower, so any formation energy below may be far too high, and any charge beyond those that were calculated is a guess. As the Fermi level rises through the gap, the defect's charge goes from +1 to −1. (+1/−1) lies 3.14 eV above the valence-band top and 0.57 eV below the conduction-band bottom. It takes more than one electron at once (negative U), and there the charge 0 lies 0.30 eV higher.", "At a charge of +1, it has 2 N at 1.83 to 1.93 Å, and one Al atom has moved 1.2 Å away from it. At a charge of −1, it has 3 N at 2.18 to 2.62 Å and 3 Al at 2.24 to 2.43 Å, and 2 N atoms have moved 0.8 Å off their sites.", "Formation energy, not settled: 1.62 eV with the Fermi level in mid-gap (−0.23 eV at the valence-band top and 2.33 eV at the conduction-band bottom), under the conditions of growth that favour the defect most, with a chemical potential, counted from the element at 0 K, of 0.00 eV for Cu, in equilibrium with elemental Cu. Where the energy is below zero, the defect would form until it had moved the Fermi level.", "At a charge of −1 the defect can capture a hole from the valence-band top, which frees 2.83 eV. Its luminescence isn't settled, since its levels aren't, so these numbers are only for information. The atoms then rearrange, by 19.0 amu^½ Å in mass-weighted distance, and give 0.88 eV to phonons, so the emission peaks at 1.95 eV. Of that relaxation, 0.20 eV is the correction for the cell's size, mostly for the ions' polarisation beyond it. The motion and its forces are only those within the cell. An atom moves by 1.5 Å or more, so that distance is too long if a like site lies nearer. By the forces that set off that motion, the phonons' mean energy is 54 meV, and so the Huang–Rhys factor is 16. That makes the band 0.51 eV wide at half its height in the cold, and 0.58 eV at 300 K. The two states' parabolas cross 1.1 eV up, which is the classical barrier to capture without light. Any error in HSE06's gap passes into these energies. This capture is at the level (0/−1), 2.83 eV above the valence-band top and 0.88 eV below the conduction-band bottom. That isn't among the levels above, since the state at a charge of 0 misses being stable by 0.30 eV where it comes nearest. In that state, with one unpaired electron and 72% of the atoms' spin on one Cu, two Y and two N, it has 2 N at 1.86 to 2.02 Å, and one Al atom has moved 1.2 Å away from it.", "At a charge of −3 at least one starting structure didn't settle, or rearranged the whole cell, and is left out. Where Cu has a partly filled d or f shell, its levels are less sure, since r²SCAN misplaces such a shell.", "These further numbers aren't settled. States at a charge of −2 and −3 aren't counted, since the whole cell rearranged. If they are counted, then by r²SCAN's own states, at +3, +2, +1, 0, −1, −2 and −3, (−1/−3) lies 0.41 eV below the conduction-band bottom, and the uncounted state at a charge of −2 misses being stable by 0.01 eV.", "No functional gave this defect settled charges or levels, so there are none to compare."]}, "run_times": {"this_property": ["Our DFT code, r²SCAN single point (8 atoms, 96 k-points): 4 s on 4 vCPUs (AMD EPYC).", "Our DFT code, HSE06 single point with band energies (8 atoms, 108 k-points, bands at 3 k-points): 39 s on 16 vCPUs (AMD EPYC).", "Our DFT code, r²SCAN single point with band energies (8 atoms, 225 k-points, bands at 4 k-points): 8 s on 4 vCPUs (AMD EPYC).", "Our DFT code, r²SCAN DFPT Γ-point phonons, permittivity and Born charges with their ground state (8 atoms, 96 k-points, further k-points of its own for the field's response): 10 s on 16 vCPUs (AMD EPYC).", "pydefect, finite-size charge corrections, 78 runs: 2 to 3 s each on 4 vCPUs (AMD EPYC), summing to 2.7 min.", "Its runs, timed or not, include those on the perfect crystal, and any on an element, but not those behind its hull of competing phases."]}}